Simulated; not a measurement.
{"formula": "Sr3LaMnCrO8", "space_group": "Amm2", "property": "electronic permittivity and Born charges", "method": {"name": "HSE06 perturbation theory, with the ions held, on the structure from r²SCAN+U (U = 1.7 eV on Mn and 1 eV on Cr), in its magnetic order", "program": "dft", "known_error": "In our tests of HSE06 on 15 magnetic insulators, beside four in which it gave no value or didn't finish, the electronic permittivity was typically 6% from the measured one, and no crystal's mean error was much over 10%, except in two compounds of Eu, whose values were 20 and 51% too high."}, "notes": ["The indices and the reflectance, at normal incidence, hold well below the gap and above the vibrations, and the polarisability is by Clausius and Mossotti's relation. A single permittivity is a mean over directions, and the single index and the reflectance follow from the mean electronic permittivity. The principal indices are listed lowest first, and the birefringence is their spread.", "Tensors have x along a and y in the plane of a and b, and a Born tensor is that of the atom at its site's listed position, with a row for each direction of the field. An element's sites are numbered in the structure's order.", "The structure's stability wasn't tested in HSE06.", "The remaining notes are on the crystal's structure and ground state.", "In our tests on oxides, the gap in r²SCAN with a U missed measured ones by 0.5 eV on average, and was about as often too wide as too narrow.", "r²SCAN+U can choose the wrong magnetic order, or give one to a crystal that really has none."], "caution": "Some of these results are doubtful; see the notes after them.", "values": {"electronic_permittivity": 4.56, "refractive_index": 2.13, "principal_refractive_indices": [2.125, 2.138, 2.141], "birefringence": 0.016, "reflectance_below_the_gap": 0.131, "electronic_polarisability_Å3_per_formula_unit": 23.7, "electronic_permittivity_tensor": [[4.58, 0, 0], [0, 4.52, 0], [0, 0, 4.57]], "born_charges_e": [{"site": "Sr1", "mean": 2.56, "tensor": [[2.36, 0, 0], [0, 2.57, 0], [0, 0, 2.75]]}, {"site": "Sr2", "mean": 2.53, "tensor": [[2.36, 0, 0], [0, 2.56, 0], [0, 0, 2.68]]}, {"site": "Sr3", "mean": 2.47, "tensor": [[2.47, 0, 0], [0, 2.26, 0], [0, 0, 2.7]]}, {"site": "La", "mean": 4.06, "tensor": [[4.08, 0, 0], [0, 3.72, 0], [0, 0, 4.39]]}, {"site": "Mn", "mean": 4.63, "tensor": [[5.35, 0, 0], [0, 4.84, 0], [0, 0, 3.72]]}, {"site": "Cr", "mean": 3.85, "tensor": [[4.04, 0, 0], [0, 4.3, 0], [0, 0, 3.22]]}, {"site": "O1", "mean": -2.3, "tensor": [[-1.75, 0, 0], [0, -1.7, 0], [0, 0, -3.46]]}, {"site": "O2", "mean": -2.47, "tensor": [[-2.4, 0, 0], [0, -1.73, 0], [0, 0, -3.28]]}, {"site": "O3", "mean": -2.49, "tensor": [[-1.89, 0, 0], [0, -2.58, 0], [0, 0, -3.0]]}, {"site": "O4", "mean": -2.54, "tensor": [[-1.84, 0, 0], [0, -1.87, 0], [0, 0, -3.92]]}, {"site": "O5", "mean": -2.58, "tensor": [[-3.19, -1.31, -0.14], [-1.31, -3.09, 0.08], [-0.1, 0.1, -1.45]]}]}, "structure": {"cell": {"a": 5.405, "b": 5.415, "c": 12.484}, "sites": [["Sr", "2a", 0, 0, 0], ["Sr", "2a", 0, 0, 0.2856], ["Sr", "2b", 0.5, 0, 0.4975], ["La", "2b", 0.5, 0, 0.7831], ["Mn", "2a", 0, 0, 0.6396], ["Cr", "2b", 0.5, 0, 0.1398], ["O", "2a", 0, 0, 0.4859], ["O", "2a", 0, 0, 0.8005], ["O", "2b", 0.5, 0, 0.3014], ["O", "2b", 0.5, 0, 0.9735], ["O", "8f", 0.2476, 0.2423, 0.6437]], "relaxed_in": "r²SCAN+U (U = 1.7 eV on Mn and 1 eV on Cr)", "starting_structure": "a calculated one from the Materials Project"}, "ground_state": {"method": "r²SCAN+U", "program": "dft", "energy_above_hull_meV_per_atom": 0, "magnetic_order": "ferrimagnetic"}, "notes_on_the_results": {"notes": ["Where the gap without exact exchange is narrow or closed, as it is here, HSE06's electronic permittivity can be far off."]}, "run_times": {"this_property": ["HSE06 single point (14 atoms, 36 k-points, spin-polarised): 43 s on 16 vCPUs (AMD EPYC).", "HSE06 DFPT permittivity and Born charges with their ground state (14 atoms, 36 k-points, further k-points of its own for the field's response, spin-polarised): 2.8 min on 32 vCPUs (AMD EPYC).", "Together these used 1.7 vCPU-hours."]}}